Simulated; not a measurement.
{"formula": "YNi4Ag", "space_group": "F-43m", "property": "magnetic ground state among collinear orders", "method": {"name": "r²SCAN", "program": "dft", "known_error": "On metals of V to Ni other than oxides and halides in our tests, it told rightly whether a magnet has a net moment or is an antiferromagnet in 82 of 96, made strong magnets' net moments 14% too large on average, and gave moments to 13 of 22 that have no magnetic order. Its competing phases and elements may have used any of our builds. Put on one zero, their energies agreed within 0.13 meV per atom in nine of ten, but about one magnetic run in fifty ended in another state."}, "notes": ["The moments are spins alone, and a site's is that within a sphere whose radius is about 0.4 of its atom's shortest bond.", "Moments that are too large can reverse the polarisation's sign, as they do in iron.", "In our tests r²SCAN made most magnetic metals' net moments too large, a few by over half. A weak moment can be several times too large, and even a large one may not be real."], "caution": "Some of these results are doubtful; see the notes after them.", "structure": {"cell": {"a": 6.927}, "sites": [["Y", "4a", 0, 0, 0], ["Ni", "16e", 0.6242, 0.6242, 0.6242], ["Ag", "4c", 0.25, 0.25, 0.25]], "relaxed_in": "r²SCAN", "starting_structure": "a calculated one from the Open Quantum Materials Database"}, "values": {"magnetic_order": "ferromagnetic", "kind_of_order_is_decided_in_this_method": true, "net_moment_μB_per_formula_unit": 1.39, "magnetisation_T": 0.2, "site_moments_μB": {"Y": -0.06, "Ni": 0.42}, "spin_polarisation_at_fermi_level_percent": -70, "list_of_orders": [{"order": "parallel spins", "energy_meV_per_magnetic_atom": 0}, {"order": "no moments", "energy_meV_per_magnetic_atom": 6.5}]}, "ground_state": {"method": "r²SCAN", "program": "dft", "energy_above_hull_meV_per_atom": 27}, "notes_on_the_results": {"notes": ["By their coarse meshes of k-points, the list's energies can be several meV off.", "The polarisation is averaged over about 0.1 eV, and is negative since it favours the minority spin.", "DFT often gives a metal weak moments that the real one lacks, so this one's may not be real.", "This is the lowest state found from eight collinear starts. The list's distances and energies, per Ni, are from rougher runs with fewer k-points, on the structure relaxed from parallel spins. With the full k-points, and relaxed only where that promised a gain, the best other state lies 12.5 meV per Ni higher."]}}